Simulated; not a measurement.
{"formula": "KGaCl4", "space_group": "Pnna", "property": "lattice thermal conductivity", "of": {"temperature_K": 300}, "method": {"name": "the phonons' Boltzmann equation with three-phonon, four-phonon and isotope scattering, and wave-like tunnelling between branches, on forces from r²SCAN+rVV10", "program": "The DFT code, phono3py 4.13 and FourPhonon 1.3, with our own scripts for the force constants", "known_error": "In our test of r²SCAN near 300 K on 7 crystals with such strongly damped phonons, it was typically a factor of 1.4 from the measured value, and mostly too low."}, "notes": ["The conductivity is a mean over directions, for the perfect lattice as it is at 0 K, whether or not that survives to this temperature.", "The force constants were fitted to the forces in 58 randomly displaced supercells, with Born charges found by perturbation theory with r²SCAN.", "The strongest bonds set the cubic forces' share, which says little of a loosely held atom.", "The carriers' medians are weighted by the heat that each mode carries, and that of the free path needn't be the product of the other two. These medians follow whichever modes still carry the heat, so more scattering can raise them.", "Branches are counted from the lowest at each wavevector.", "The phonons' mesh has 343 wavevectors, and a listed mode's share of the heat is that of all its equivalent wavevectors together. The modes nearest Γ also stand for the longer waves that the mesh misses, so their shares, and those of the lowest frequencies, depend on the mesh. The four-phonon rates are sampled at random, so the lifetime and share of a mode that is scattered mostly that way can be far off.", "Tunnelling between branches is in the conductivity, and is left out of the shares of the heat and of the medians.", "An element's sites are numbered in the order in which the structure lists them.", "Wavevectors q are in the reciprocal axes of the conventional cell.", "The remaining notes are on the crystal's structure and ground state.", "The gap of a halide in r²SCAN+rVV10 is typically 25 to 35% too narrow, by our tests."], "caution": "Some of these results are doubtful; see the notes after them.", "structure": {"cell": {"a": 7.262, "b": 9.621, "c": 9.531}, "sites": [["K", "4d", 0.1804, 0.25, 0.25], ["Ga", "4c", 0.25, 0, 0.6832], ["Cl", "8e", 0.0121, 0.0454, 0.8164], ["Cl", "8e", 0.1663, 0.6768, 0.9459]], "relaxed_in": "r²SCAN+rVV10", "starting_structure": "a measured one from the Crystallography Open Database"}, "values": {"conductivity_W_per_m_K": 0.5, "conductivity_by_axis_W_per_m_K": {"a": 0.59, "b": 0.53, "c": 0.39}, "isotopically_pure_conductivity_W_per_m_K": 0.5, "conductivity_in_100_nm_grains_W_per_m_K": 0.47, "conductivity_by_axis_within_one_100_nm_grain_W_per_m_K": {"a": 0.55, "b": 0.5, "c": 0.37}, "frequency_below_which_heat_is_carried_in_100_nm_grains_cm-1": {"50%": 29, "90%": 109}, "percent_of_heat_by_the_lowest_three_branches_in_100_nm_grains": 51, "lattice_thermal_diffusivity_mm2_per_s": 0.36, "isochoric_heat_capacity_MJ_per_m3_K": 1.39, "heat_carriers": {"median_free_path_nm": 4.7, "median_speed_km_per_s": 1.5, "median_lifetime_ps": 3.0, "percent_of_heat_capacity_that_carries_half_the_heat": 1.1}, "frequency_below_which_heat_is_carried_cm-1": {"50%": 28, "90%": 105}, "percent_of_heat_by_frequency_cm-1": {"0 to 20": 32, "20 to 40": 40, "40 to 60": 10, "60 to 80": 6, "80 to 100": 2, "100 to 120": 4, "120 to 140": 2, "140 to 160": 1, "over 160": 4}, "percent_of_heat_by_branch": {"1": 20, "2": 20, "3": 12, "4": 17, "5": 3, "6": 2, "7 to 72": 26}, "modes_that_carry_the_most_heat": [{"branch": 4, "at": "q = (1/7, 0, 0)", "equivalent_wavevectors": 2, "frequency_cm-1": 23, "speed_km_per_s": 3.3, "lifetime_ps": 9.0, "percent_of_heat": 3.0}, {"branch": 4, "at": "q = (1/7, 0, 1/7)", "equivalent_wavevectors": 4, "frequency_cm-1": 26, "speed_km_per_s": 3.0, "lifetime_ps": 6.2, "percent_of_heat": 2.5}, {"branch": 3, "at": "q = (0, 1/7, 0)", "equivalent_wavevectors": 2, "frequency_cm-1": 14, "speed_km_per_s": 2.8, "lifetime_ps": 15, "percent_of_heat": 2.5}, {"branch": 2, "at": "q = (1/7, 1/7, 0)", "equivalent_wavevectors": 4, "frequency_cm-1": 14, "speed_km_per_s": 1.8, "lifetime_ps": 16, "percent_of_heat": 2.3}, {"branch": 4, "at": "q = (1/7, 1/7, 1/7)", "equivalent_wavevectors": 8, "frequency_cm-1": 30, "speed_km_per_s": 2.7, "lifetime_ps": 3.8, "percent_of_heat": 2.2}, {"branch": 4, "at": "q = (0, 0, 1/7)", "equivalent_wavevectors": 2, "frequency_cm-1": 17, "speed_km_per_s": 3.3, "lifetime_ps": 9.4, "percent_of_heat": 2.1}, {"branch": 2, "at": "q = (1/7, 1/7, 1/7)", "equivalent_wavevectors": 8, "frequency_cm-1": 18, "speed_km_per_s": 2.1, "lifetime_ps": 5.8, "percent_of_heat": 1.9}, {"branch": 1, "at": "q = (1/7, 1/7, 1/7)", "equivalent_wavevectors": 8, "frequency_cm-1": 15, "speed_km_per_s": 1.6, "lifetime_ps": 9.1, "percent_of_heat": 1.8}], "heat_capacity_weighted_anharmonic_linewidth_percent_of_frequency": 7.6, "cubic_forces_at_classical_thermal_displacements_percent_of_harmonic": 23, "four_phonon_percent_of_heat_carrying_phonons_scattering": 24, "tunnelling_percent_of_conductivity": 45}, "ground_state": {"method": "r²SCAN+rVV10", "program": "dft", "energy_above_hull_meV_per_atom": 0, "magnetic_order": "none"}, "notes_on_the_results": {"notes": ["The conductivity would be 22% higher without four-phonon scattering, and unchanged in the relaxation-time approximation.", "Our own correction for the longest sound waves, which phono3py's mesh samples poorly, gives 7% of the conductivity.", "The grains' walls are taken to scatter every phonon. The conductivity in grains includes 0.23 W/(m K) of tunnelling, which was calculated again with the walls' scattering added to the modes' widths. The values by axis within one grain include tunnelling.", "Tunnelling isn't calculated again for the mean values without four-phonon scattering and with one isotope of each element, but is held at 0.23 W/(m K).", "By the fitted force constants, the lowest optical mode at Γ is 16 cm⁻¹, moving the atoms mostly along b, with 55% of its kinetic energy on Cl (30% on Cl1 and 25% on Cl2), 25% on Ga and 20% on K; and the lowest mode of the waves that double the cell, at q = (0, 0, 1/2), is 14 cm⁻¹, moving the atoms mostly along b, with 59% of its kinetic energy on Cl (33% on Cl2 and 26% on Cl1), 27% on Ga and 14% on K. Under 40 cm⁻¹ the fit can be off by tens of cm⁻¹, and can hide a weak instability. A mode can be low because its atoms are heavy, so these shares needn't show which atom is held most loosely.", "At 300 K its phonons are strongly damped. Heat then also shifts their frequencies, which is left out, and can change the value by a third or more.", "In its harmonic spectrum, by frozen waves, a mode at Γ or on the zone's boundary is too soft, beside the calculation's noise, to be sure of its frequency or that it's real.", "The remaining notes are on the crystal's structure and ground state.", "Its volume ends 5% smaller than in the measured structure from which it began, which is beyond the usual error.", "The crystal's relaxation began in space group P2_1/c with 24 atoms in the primitive cell, and ended within 0.03 Å of the higher symmetry of space group Pnna."]}, "run_times": {"this_property": ["Drawing of randomly displaced supercells: 2 s on 4 vCPUs (AMD EPYC).", "r²SCAN+rVV10 single point, 60 runs: from 8 s (72 atoms, 2 k-points) to 35 s (120 atoms, 4 k-points) on 16 vCPUs (AMD EPYC), summing to 14 min.", "r²SCAN+rVV10 single point, 2 runs (72 atoms, 1 k-point): 15 to 17 s each on 4 vCPUs (AMD EPYC).", "r²SCAN DFPT permittivity and Born charges with their ground state (24 atoms, 16 k-points, further k-points of its own for the field's response): 32 s on 16 vCPUs (AMD EPYC).", "phono3py and FourPhonon, phonon Boltzmann transport with three-phonon scattering and randomly sampled four-phonon processes, after a fit of force constants to given forces (24 atoms, 343 three-phonon q-points): 5.5 min on 16 vCPUs (AMD EPYC).", "Together these used 5.3 vCPU-hours."]}}